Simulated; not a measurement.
{"fragment": "O3", "formula": "O3", "covered_by": "dmpd*, 2 in the cell, or 1.2 a nm²", "abbreviations": {"dmpd": "2,4-dimethylpentadienyl, C7H11"}, "face": "Ru(10-15)", "about": "Part of a network of reactions for the thermal atomic layer deposition of Ru on itself. The slab was cut from the crystal at rev-vdW-DF2's lattice (a = 2.711, c = 4.276 Å), and is 7.2 Å thick, with its lowest 50% of atoms held. It has narrow (0001) terraces, between steps of both close-packed sorts. In rev-vdW-DF2's tests of this slab with Cl, CO and an adatom, a finer k-mesh than the energies' moved an energy of adsorption by up to 0.01 eV (0.6%), a wider cell (where the site was the same) by 0.01 eV (0.6%), and more held layers by 0.13 eV (7.0%), where the percentages are of those energies' mean size.", "method": "Plane-wave PAW DFT in our DFT code. rev-vdW-DF2 made the structures and vibrations, from starts that learned potentials proposed, and r²SCAN+rVV10, optB88-vdW and RPBE are single points on those structures. optB88-vdW is close kin to rev-vdW-DF2, so their agreement shows little. RPBE has no dispersion, so it binds large fragments too weakly, to the slab and to each other. A star marks what is adsorbed. Energies are electronic, with no zero-point energy unless they say so. PET-MAD ran with D3 dispersion. The slab is Ru100, with its lowest 50 atoms held, in a cell of 1.69 nm² by 25 Å, with a dipole correction. Its k-mesh is 2×2 shifted for structures and 2×2 shifted for energies, which are extrapolated from a Gaussian smearing of 0.2 eV. Each energy had a search for lower electronic states. rev-vdW-DF2's also tested for a magnet, and the other methods have spin only where it found one. In a bond or a structure the slab's atoms are marked (s) and the layer's (l), and z is from the slab's highest atom under the layer alone. Atoms count as bonded within 1.22 times the sum of their covalent radii plus 0.1 Å, and hollows of different stacking aren't told apart. Wavenumbers are with the slab held still, so by the reduced mass the stretch of a bond to one of its atoms is too low, by up to about half where that atom is much the lighter. The layer is held still too, so the stretch of a heavy atom's bond to one of its light atoms can be several times too low. The layer's copies are spectators, and whatever the equation names is added to them. Every structure has that same count, which stay whole on the slab but are arranged anew, and its energy is taken against the layer alone, as its own search arranged it, which needn't be the lowest way. What is added can squeeze the spectators into the rest of a small cell, which can cost more than on a wide face at this coverage. Only a metal atom that is added, bare or in a complex, may bond to spectators, and not if one of its ligands is their like. Any other bond to one counts as another species, and so as another step. Whether such a layer would form, or last at a process's temperature, isn't tested here.", "the_layer_alone_in_rev-vdW-DF2": {"copies_by_their_bonds": {"C to 1 Ru (×3); C to 2 Ru (×2)": 1, "C to 1 Ru (×2); C to 2 Ru (×3)": 1}}, "known_errors": ["Against 9 binding energies of H, O and small molecules on Ru, Rh and Ir, derived from measurements, the mean absolute error was 0.33 eV (29% of the mean size) in rev-vdW-DF2, 0.49 (43%) in r²SCAN+rVV10, 0.33 (29%) in optB88-vdW and 0.29 (25%) in RPBE. In rev-vdW-DF2, all of them were too strong. RPBE's error is mostly that of NH₃ and two alkanes, which it binds too weakly or not at all. In rev-vdW-DF2, 7 differences between them of over 0.2 eV (0.61 on average) were 25% off, and 100% had the right sign. So rev-vdW-DF2 missed our pass mark (0.2 eV and 25%, with differences under 50% off and 85% right in sign). Trends between faces are barely tested. No measured case had a halogen, a precursor or a large ligand, or was on Mo or a compound.", "That check is of clean faces. Among spectators only two values were checked, water's binding among O on Ru and CO's barrier to burning among O on Rh (with 0.44 of a layer, against the measured 0.5), and the mean absolute error was 0.18 eV (20% of the mean size) in rev-vdW-DF2, 0.33 (37%) in r²SCAN+rVV10, 0.18 (21%) in optB88-vdW and 0.27 (30%) in RPBE. These are too few for a pass.", "A lower arrangement may exist. A fragment that is no step's reactant has seldom had such a start.", "Of 161 random states and tops on covered faces, a search twice as long from another seed found one lower by over 0.1 eV for 29 (18%), by 1.12 eV at most, and only a higher one for 25. It found one for 1 of the 2 that had none.", "In 14 random cases with no spin in the narrower cells, VASP's r²SCAN+rVV10 gave the saddles' heights over their two ends within 0.008 eV of this program's on average (1.0% of their mean size), and 0.04 eV at worst."], "search": "The learned potential PET-MAD relaxed 56 starts, and then 32 changes to the lowest. The starts brought the free molecule down onto the layer or into a hole in it, or took its poses from the clean face, so a lower form may lie behind a barrier. Some were set aside, as it broke up (24 starts). Another learned potential relaxed the lowest again. DFT relaxed 4 of the proposed structures.", "reaction": "O3(g) → O3*", "its_energy_eV": {"covered": {"rev-vdW-DF2": -4.08, "r²SCAN+rVV10": -4.39, "optB88-vdW": -4.26, "RPBE": -3.35, "range": "1.04 eV, 26% of their mean size (0.31 eV without RPBE)", "signs": "agree"}}, "entrance": "PET-MAD pressed the molecule through the layer onto the slab and lifted it off in several ways, and DFT relaxed only the highest point of the lowest one or two, with the height of its centre held and springs that keep its bonds from stretching far, which can raise it. A point whose layer then moved by over 0.8 Å is passed over, so the easiest way in may be lower. It lay 5.4 Å from the slab, and at -0.68 eV against the free molecule in rev-vdW-DF2. So no clear barrier over the gas was seen, but the potential may hide one further in. The layer moved by up to 0.3 Å in that relaxation, so a point further in may lie higher.", "in_rev-vdW-DF2": {"bonded": "O to 1 Ru (×2)", "bonds_to_the_slab_Å": {"O1–Ru(s)": [1.92], "O3–Ru(s)": [1.92]}, "own_bonds_Å": {"O1–O2": 1.43, "O2–O3": 1.43}, "bader_charge_e": -0.93, "bader_charges_e": {"O1": -0.46, "O2": -0.01, "O3": -0.46}, "work_function_eV": {"the_layer_alone": 4.01, "with_it": 4.28}, "wavenumbers_cm-1": "36 105 154 162 248 391 452 535 763", "to_the_nearest_spectators_Å": ["O3–H(l) 2.28", "O2–H(l) 3.23"], "structure_Å": "O1 0.00 0.00 1.70; O2 0.32 -1.19 2.42; O3 1.13 -2.12 1.69; Ru(s) 0.37 0.37 -0.15; Ru(s) 1.66 -2.00 -0.15; H(l) 2.01 -4.13 2.31; H(l) -1.89 -3.50 1.94"}, "notes": ["So that value says nothing of the layer's effect, and isn't given."], "doubts": ["Some of these results are doubtful; see the notes after them."], "notes_on_the_results": {"doubts": ["In rev-vdW-DF2 2 of 4 starts of O3* didn't stay as they were. The lowest of those became 3 O*, 5.28 eV below the given state, which may be short-lived.", "On PET-MAD 24 of 56 starts of O3* broke up, so it may split where it reaches the slab, as most of those starts put it in a ready hole in the layer. Its state is only the lowest that stayed whole."]}, "run_times": ["a search for a fragment's layers with the learned potential PET-MAD (190 atoms): 2,740 s on 16 vCPUs (AMD EPYC).", "anneals by molecular dynamics, and relaxations with a learned potential, and not DFT (136 atoms): 121 s on one shared H100.", "relaxations with a learned potential, and not DFT, 2 runs (136 to 139 atoms): 2 to 3 s each on one shared H100.", "rev-vdW-DF2 relaxation of a slab in our DFT code, 8 runs (136 to 139 atoms): 371 to 2,605 s each on 16 vCPUs (AMD EPYC, Intel Xeon).", "rev-vdW-DF2 single point on a slab in our DFT code, with a search for lower electronic states, 6 runs (136 to 139 atoms): 92 to 1,536 s each on 16 vCPUs (AMD EPYC, Intel Xeon).", "a search for a fragment's poses with the learned potential PET-MAD (103 atoms): 1,063 s on 16 vCPUs (AMD EPYC).", "a search for a fragment's poses among spectators with the learned potential PET-MAD (139 atoms): 943 s on 16 vCPUs (Intel Xeon).", "r²SCAN+rVV10 single point on a slab in our DFT code, with a search for lower electronic states, 4 runs (136 to 139 atoms): 296 to 6,962 s each on 16 vCPUs (AMD EPYC, Intel Xeon).", "optB88-vdW single point on a slab in our DFT code, with a search for lower electronic states, 4 runs (136 to 139 atoms): 75 to 760 s each on 16 vCPUs (AMD EPYC).", "RPBE single point on a slab in our DFT code, with a search for lower electronic states, 4 runs (136 to 139 atoms): 58 to 612 s each on 16 vCPUs (AMD EPYC, Intel Xeon).", "rev-vdW-DF2 force constants of an adsorbate by finite differences in our DFT code (139 atoms): 1,768 s on 16 vCPUs (Intel Xeon).", "rev-vdW-DF2 relaxation with a molecule's height held in our DFT code, with the learned potential PET-MAD choosing the steps, 2 runs (139 atoms): 205 to 1,118 s each on 16 vCPUs (AMD EPYC, Intel Xeon)."]}